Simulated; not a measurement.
{"formula": "TeSO4", "space_group": "Ima2", "property": "spin–orbit splittings at the band edges", "method": {"name": "r²SCAN with spin–orbit coupling", "program": "dft", "known_error": "In our tests on 11 semiconductors with no atom heavier than tellurium, r²SCAN's split-off energies were typically 5% under the measured ones (in Carrier and Wei, arXiv:cond-mat/0403409), while its gaps are usually too narrow, and its spin splittings have had only one test against measurement (Sakano et al., arXiv:1205.3005)."}, "notes": ["The bands, and so the gap, were made self-consistent with spin–orbit coupling, with no atom moved.", "Coordinates of k are in the reciprocal axes of the conventional cell.", "The remaining notes are on the crystal's structure and ground state.", "The gap in r²SCAN is typically 20 to 30% too narrow, by our tests.", "With spin–orbit coupling a gap in r²SCAN is usually too narrow, so it needn't be nearer the real one than the gap without."], "values": {"r²SCAN_gap_without_the_coupling_eV": 3.52, "r²SCAN_gap_with_the_coupling_eV": 3.32, "valence_top_at": "near k = (0.13, 0.5, 0.5)", "conduction_bottom_at": "near k = (0.5, 0.5, 0.31)", "valence_spin_splitting_meV": 10, "valence_spin_splitting_coefficient_α_eV_Å": "under 0.05", "conduction_spin_splitting_meV": 160}, "structure": {"cell": {"a": 6.582, "b": 12.259, "c": 4.478}, "sites": [["Te", "4b", 0.25, 0.1373, 0], ["S", "4b", 0.25, 0.6253, 0.2722], ["O", "4b", 0.25, 0.2012, 0.6138], ["O", "4b", 0.25, 0.5056, 0.1798], ["O", "8c", 0.072, 0.636, 0.5011]], "relaxed_in": "r²SCAN", "starting_structure": "a guess, made by putting other elements into another crystal's structure, and relaxing or resizing it with learned potentials"}, "ground_state": {"method": "r²SCAN", "program": "dft", "energy_above_hull_meV_per_atom": 92, "magnetic_order": "none"}, "notes_on_the_results": {"notes": ["Without the coupling, neither edge is a threefold level that lies clear of the other bands, so no split-off energy is given.", "Spins at the valence edge: the band's two branches lie 10 meV apart. The edge lies 0.119 Å⁻¹ from the zone-boundary point k = (0, 0.5, 0.5), where time reversal makes them meet, and 3.8 meV higher than the band there. Near that point they have no splitting that is linear in k, or one with a coefficient under 0.05 eV Å. The fit gives about 0.046, which is too small to be resolved here.", "Spins at the conduction edge: the band's two branches lie 156 meV apart, with their spins along [0 0 1]. The edge is a valley away from the k-points at which time reversal makes them meet, so it has no linear coefficient. Of such points the band comes nearest to the edge at the zone-boundary point k = (0.5, 0, 0.5), 142 meV higher, near which its branches part by 2αk, with α of 1.15 eV Å roughly along [3 0 1], 0.42 roughly along [1 0 −3], and next to nothing at right angles to both."]}, "run_times": {"this_property": ["r²SCAN+SOC single point with band energies (12 atoms, 48 k-points, with a search for the band edges over many further k-points): 34 s on 16 vCPUs (AMD EPYC)."]}}